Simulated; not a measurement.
{"property": "binding energies and charge levels of a defect pair", "host": "monoclinic ZrO₂", "formula": "ZrO2", "space_group": "P2_1/c", "defect": "Cl on a site of O next to N on a site of O", "symbol": "Cl_O–N_O", "method": "The defects' values and the gaps are calculated by DFT, and not measured. The main ones are the hybrid HSE06's, with PBE0's and r²SCAN's beside them where those were obtained. The program is the DFT code, a plane-wave PAW code, at 420 eV, with one mean-value k-point in each supercell. In every functional the cell is held at r²SCAN's lattice, and the host's sites and the distances between them are r²SCAN's. At each charge r²SCAN relaxed many starts in the small cell (sites, bonds made or broken, spins and random moves), and the best of those in the main cell. HSE06 then relaxed the best few at the charges that might be stable, with further starts where a carrier might settle on one atom. PBE0, whose gap is wider, relaxed HSE06's lowest states again. Charged cells have Kumagai and Oba's correction (Phys. Rev. B 89, 195205), by our own code, with the static permittivity. Band edges are the perfect crystal's in the same functional, a hybrid's from a coarse mesh plus r²SCAN's change to a fine one, and they aren't shifted to the measured gap. As a check of the size, r²SCAN's lowest structures were relaxed again in the large cell. There is no spin–orbit coupling, dispersion term or vibrational energy. Each run's spin is collinear and fixed. Open shells with no net spin were tried only on dangling bonds in a covalent crystal, or where some moments had turned over by themselves. Holes on separate anions were mostly tried only with parallel spins, so their net spin is undecided.", "known_error": "Against 60 measured levels of pairs, most of them in Si and none a deep one in an oxide, this method's HSE06 missed by 0.09 eV on average and by at most 0.42, so close levels or spins may be in the wrong order, and 14 of the 60 came out metastable or at or beyond a band's edge. Against 18 measured binding energies HSE06 missed by 0.21 eV on average and by at most 0.74, nearly always binding too strongly. Other functionals' values weren't checked against measurements. Levels in wide-gap oxides and nitrides are probably less sure, since they move with the share of exact exchange. The large cell moved about 95% of r²SCAN's levels and bindings by 0.09 eV or less, though it tends to move a layered host's further. Searching 61 defects again, with three times the random moves, found a lower state in HSE06 for 5 of them, by 0.2 to 0.5 eV, and at 7 of 183 stable charges.", "definitions": "The two parts are nearest neighbours of their kinds of site, and an interstitial lies beside its partner or on an atom beside it. A binding energy is the separate parts' energy less the pair's, so it's positive where they attract. At a fixed charge the parts share it in the cheapest way that their counted states allow, which may leave a hole (h⁺) or an electron (e⁻) to the crystal. At a given Fermi level each has its own stable charge, and electrons come and go at that level. A neutral defect is the lowest of its neutral state and its charged ones with their carriers given to the crystal, at the band's edge or self-trapped. Each charge has the lowest sites, shape and spin that were found for it, so a level may join states on unlike sites. Levels are thermodynamic. Stable charges, structures and unlabelled values are HSE06's. A level at or just beyond an edge is of a localised state, and may lie inside the real gap, above all where HSE06's is too narrow. Another functional's values are for the same charges, from its own valence band, and may lie outside its own gap. They're left out where no such state was obtained in it, or its lowest isn't counted. A state isn't counted if a carrier has over 30% of its weight spread on the far half of the atoms, so shallow, hydrogen-like levels are missing, and such a donor or acceptor shows as charged across the gap. Nor is one in which the host breaks down at an extreme charge, by joining its anions with more holes than the parts bring or by further atoms leaving their sites, though most that have a milder charge's shape do count, as do most pairs with v_O at +2. Such states weren't searched in full. A state's energy is its cell's less the perfect cell's, with its electrons exchanged at the valence band's top and no reservoir for its atoms. Its nearest atoms are in Å from its middle. An atom's moment is the spin in its share of the cell, which can be a neighbour's dangling bond's. A small v is a vacancy.", "notes_with_values_in_HSE06_unless_they_name_another_method": ["Some of these results are doubtful; see the notes after them."], "band_gap_eV": {"HSE06": 5.21, "PBE0": 5.97, "r2SCAN": 4.16}, "binding_energies": {"at_fixed_charge": [{"reaction": "Cl_O(+1) + N_O(+5) → Cl_O–N_O(+6)", "binding_eV": {"HSE06": 0.05, "PBE0": 0.04, "r2SCAN": 0.08, "r2SCAN_in_the_large_cell": -0.01}}, {"reaction": "Cl_O(+1) + N_O(+4) → Cl_O–N_O(+5)", "binding_eV": {"HSE06": 0.05, "PBE0": 0.06, "r2SCAN": 0.07, "r2SCAN_in_the_large_cell": 0.01}}, {"reaction": "Cl_O(+1) + N_O(+2) → Cl_O–N_O(+3)", "binding_eV": {"HSE06": 0.34, "PBE0": 0.3, "r2SCAN": 0.32, "r2SCAN_in_the_large_cell": 0.33}}, {"reaction": "Cl_O(+1) + N_O(+1) → Cl_O–N_O(+2)", "binding_eV": {"HSE06": 0.47, "PBE0": 0.47, "r2SCAN": 0.52, "r2SCAN_in_the_large_cell": 0.52}}, {"reaction": "Cl_O(+1) + N_O(-1) → Cl_O–N_O(0)", "binding_eV": {"HSE06": 0.25, "PBE0": 0.25, "r2SCAN": 0.25, "r2SCAN_in_the_large_cell": 0.27}}, {"reaction": "Cl_O(0) + N_O(-1) → Cl_O–N_O(-1)", "binding_eV": {"HSE06": 0.15, "PBE0": 0.15, "r2SCAN": 0.15, "r2SCAN_in_the_large_cell": 0.17}}], "by_fermi_level_in_HSE06": [{"fermi_level": "the host's own trapped hole's", "reaction": "Cl_O(+3) + N_O(+5) + 2 e⁻ → Cl_O–N_O(+6)", "doubt": "Undecided, since in HSE06 it would move by -0.4 eV with the rearranged states that aren't counted.", "binding_eV": {"HSE06": -0.71}}, {"fermi_level": "mid-gap", "reaction": "Cl_O(+1) + N_O(-1) → Cl_O–N_O(0)", "binding_eV": {"HSE06": 0.25}}, {"fermi_level": "the conduction band's bottom", "reaction": "Cl_O(-1) + N_O(-1) → Cl_O–N_O(-1) + e⁻", "binding_eV": {"HSE06": 0.04}}], "between_neutral_defects_in_HSE06": {"binding_eV": {"HSE06": 3.58}, "with_their_carriers_in_the_crystal": []}}, "stable_charges_in_HSE06": [6, 5, 3, 2, 0, -1], "charge_transition_levels": [{"transition": "(+6/+5)", "above_valence_band_eV": {"HSE06": 0.84, "PBE0": 1.2, "r2SCAN": 0.14, "r2SCAN_in_the_large_cell": 0.1}, "below_conduction_band_in_HSE06_eV": 4.37}, {"transition": "(+5/+3)", "above_valence_band_eV": {"HSE06": 1.34, "PBE0": 1.74, "r2SCAN": 0.54, "r2SCAN_in_the_large_cell": 0.5}, "below_conduction_band_in_HSE06_eV": 3.87}, {"transition": "(+3/+2)", "above_valence_band_eV": {"HSE06": 1.81, "PBE0": 2.16, "r2SCAN": 1.05, "r2SCAN_in_the_large_cell": 1.05}, "below_conduction_band_in_HSE06_eV": 3.4}, {"transition": "(+2/0)", "above_valence_band_eV": {"HSE06": 1.86, "PBE0": 2.25, "r2SCAN": 1.1, "r2SCAN_in_the_large_cell": 1.1}, "below_conduction_band_in_HSE06_eV": 3.35}, {"transition": "(0/-1)", "above_valence_band_eV": {"HSE06": 4.95, "PBE0": 5.36, "r2SCAN": 4.14, "r2SCAN_in_the_large_cell": 4.14}, "below_conduction_band_in_HSE06_eV": 0.26}], "levels_of_metastable_charges_between": [{"transition": "(+5/+4)", "above_valence_band_eV": {"HSE06": 1.43, "PBE0": 1.83, "r2SCAN": 0.66, "r2SCAN_in_the_large_cell": 0.59}, "below_conduction_band_in_HSE06_eV": 3.77}, {"transition": "(+4/+3)", "above_valence_band_eV": {"HSE06": 1.24, "PBE0": 1.65, "r2SCAN": 0.43, "r2SCAN_in_the_large_cell": 0.41}, "below_conduction_band_in_HSE06_eV": 3.97}, {"transition": "(+2/+1)", "above_valence_band_eV": {"HSE06": 2.19, "r2SCAN": 1.31}, "below_conduction_band_in_HSE06_eV": 3.02}, {"transition": "(+1/0)", "above_valence_band_eV": {"HSE06": 1.53, "r2SCAN": 0.89}, "below_conduction_band_in_HSE06_eV": 3.67}], "levels_at_or_just_beyond_an_edge_in_HSE06": [{"transition": "(-1/-2)", "above_valence_band_eV": {"HSE06": 5.21, "PBE0": 5.63}, "below_conduction_band_in_HSE06_eV": 0.0, "below_conduction_band_in_PBE0_eV": 0.34}], "parts_alone": {"Cl_O": {"stable_charges_in_HSE06": [3, 1, 0, -1], "charge_transition_levels": [{"transition": "(+3/+1)", "above_valence_band_eV": {"HSE06": 0.55, "PBE0": 0.93, "r2SCAN": -0.18, "r2SCAN_in_the_large_cell": -0.17}, "below_conduction_band_in_HSE06_eV": 4.65}, {"transition": "(+1/0)", "above_valence_band_eV": {"HSE06": 4.86, "PBE0": 5.26, "r2SCAN": 4.05, "r2SCAN_in_the_large_cell": 4.04}, "below_conduction_band_in_HSE06_eV": 0.35}, {"transition": "(0/-1)", "above_valence_band_eV": {"HSE06": 5.1, "PBE0": 5.52, "r2SCAN": 4.22, "r2SCAN_in_the_large_cell": 4.22}, "below_conduction_band_in_HSE06_eV": 0.11}], "levels_of_metastable_charges_between": [{"transition": "(+3/+2)", "above_valence_band_eV": {"HSE06": 0.73, "PBE0": 1.1, "r2SCAN": -0.15, "r2SCAN_in_the_large_cell": -0.14}, "below_conduction_band_in_HSE06_eV": 4.48}, {"transition": "(+2/+1)", "above_valence_band_eV": {"HSE06": 0.37, "PBE0": 0.75, "r2SCAN": -0.22, "r2SCAN_in_the_large_cell": -0.21}, "below_conduction_band_in_HSE06_eV": 4.83}]}, "N_O": {"stable_charges_in_HSE06": [5, 4, 2, -1], "charge_transition_levels": [{"transition": "(+5/+4)", "above_valence_band_eV": {"HSE06": 0.85, "PBE0": 1.22, "r2SCAN": 0.12, "r2SCAN_in_the_large_cell": 0.12}, "below_conduction_band_in_HSE06_eV": 4.36}, {"transition": "(+4/+2)", "above_valence_band_eV": {"HSE06": 1.48, "PBE0": 1.86, "r2SCAN": 0.67, "r2SCAN_in_the_large_cell": 0.66}, "below_conduction_band_in_HSE06_eV": 3.73}, {"transition": "(+2/-1)", "above_valence_band_eV": {"HSE06": 1.81, "PBE0": 2.2, "r2SCAN": 1.06, "r2SCAN_in_the_large_cell": 1.06}, "below_conduction_band_in_HSE06_eV": 3.4}], "levels_of_metastable_charges_between": [{"transition": "(+4/+3)", "above_valence_band_eV": {"HSE06": 1.65, "PBE0": 2.02, "r2SCAN": 0.79, "r2SCAN_in_the_large_cell": 0.78}, "below_conduction_band_in_HSE06_eV": 3.56}, {"transition": "(+3/+2)", "above_valence_band_eV": {"HSE06": 1.32, "PBE0": 1.7, "r2SCAN": 0.56, "r2SCAN_in_the_large_cell": 0.54}, "below_conduction_band_in_HSE06_eV": 3.89}, {"transition": "(+2/+1)", "above_valence_band_eV": {"HSE06": 1.93, "PBE0": 2.33, "r2SCAN": 1.24, "r2SCAN_in_the_large_cell": 1.23}, "below_conduction_band_in_HSE06_eV": 3.27}, {"transition": "(+1/0)", "above_valence_band_eV": {"HSE06": 1.98, "PBE0": 2.35, "r2SCAN": 1.06, "r2SCAN_in_the_large_cell": 1.08}, "below_conduction_band_in_HSE06_eV": 3.22}, {"transition": "(0/-1)", "above_valence_band_eV": {"HSE06": 1.52, "PBE0": 1.91, "r2SCAN": 0.86, "r2SCAN_in_the_large_cell": 0.87}, "below_conduction_band_in_HSE06_eV": 3.69}]}}, "states": [{"method": "HSE06", "charge": 6, "stable_for_fermi_levels_eV": [0.0, 0.84], "net_spin_μB": 0, "structure": "One Cl lies between the sites, with 4 Zr at 2.51 to 2.83 Å and 6 O at 2.64 to 3.13 Å. One N lies between the sites, with 2 O at 1.23 to 1.26 Å and 2 Zr at 2.46 to 2.76 Å. A 3-fold site of O is empty, 1.35 Å from the Cl and 2.26 Å from the N. A 3-fold site of O is empty, 1.71 Å from the Cl and 5.00 Å from the N. The two empty sites are 2.80 Å apart. Those two atoms are 3.44 Å apart.", "energy_eV": {"HSE06": -336.065}, "of_which_Kumagai_Oba_correction_eV": 3.099, "nearest_atoms": ["Cl -0.09 -0.64 0.56", "N -0.07 0.96 -2.48", "O 0.10 1.77 -3.39", "O 0.59 -0.09 -2.65", "Zr -1.60 1.45 -0.61", "O 1.95 -0.10 3.11", "Zr -2.10 -1.75 1.92", "Zr 0.69 -1.30 4.31", "O -1.05 -2.23 3.71", "Zr 1.25 1.23 1.57", "Zr 1.68 -1.51 -1.08", "O -2.14 -0.14 -2.00", "O -0.35 3.01 -1.19", "O 2.57 -0.13 0.45", "O -0.62 1.94 1.25", "O -2.69 -0.18 0.60", "O -0.14 -2.39 -1.53", "O -0.54 0.24 4.84", "O -0.76 -3.22 1.25", "Zr 2.32 0.94 -3.86", "O -1.64 -0.21 -4.64", "O 1.68 -2.78 2.97", "O -2.61 2.42 -2.24", "O 2.14 2.51 0.30", "O -2.96 -0.17 3.19"], "next_state_found": {"method": "HSE06", "higher_by_eV": {"HSE06": 0.56}, "net_spin_μB": 0, "structure": "One Cl lies between the sites, with 4 Zr at 2.47 to 2.82 Å, 5 O at 2.62 to 2.86 Å and 1 N at 2.97 Å. One N lies between the sites, with 2 O at 1.24 to 1.25 Å and 2 Zr at 2.34 to 2.83 Å. A 3-fold site of O is empty, 1.75 Å from the Cl and 2.32 Å from the N. A 3-fold site of O is empty, 1.19 Å from the Cl and 3.33 Å from the N. The two empty sites are 2.80 Å apart. Those two atoms are 2.97 Å apart. Of the host's other atoms, these have drawn together: O–Zr from 3.61 to 2.88 Å."}}, {"method": "HSE06", "charge": 5, "stable_for_fermi_levels_eV": [0.84, 1.34], "net_spin_μB": 1, "structure": "One Cl lies between the sites, with 4 Zr at 2.51 to 2.85 Å and 6 O at 2.64 to 3.11 Å. One N lies between the sites, with 2 O at 1.33 to 1.35 Å and 2 Zr at 2.42 to 2.60 Å. A 3-fold site of O is empty, 1.39 Å from the Cl and 2.18 Å from the N. A 3-fold site of O is empty, 1.68 Å from the Cl and 4.94 Å from the N. The two empty sites are 2.80 Å apart. Those two atoms are 3.41 Å apart. Its largest moments, in μB, are 0.63 on N, 0.17 on O and 0.12 on O.", "energy_eV": {"HSE06": -335.225}, "of_which_Kumagai_Oba_correction_eV": 2.188, "nearest_atoms": ["Cl -0.11 -0.65 0.57", "N 0.00 0.95 -2.44", "O 0.12 1.77 -3.49", "O 0.50 -0.25 -2.80", "Zr -1.58 1.45 -0.68", "O 1.92 -0.09 3.09", "Zr 0.66 -1.30 4.29", "Zr -2.13 -1.75 1.91", "Zr 1.63 -1.46 -1.14", "Zr 1.23 1.24 1.55", "O -1.08 -2.23 3.70", "O 2.54 -0.11 0.43", "O -0.63 1.95 1.20", "O -0.39 3.06 -1.23", "O -2.20 -0.14 -2.01", "Zr 2.21 0.97 -3.82", "O -2.71 -0.19 0.58", "O -0.57 0.25 4.82", "O -0.17 -2.41 -1.52", "O -0.79 -3.22 1.25", "O 1.66 -2.77 2.94", "O 2.12 2.53 0.27", "O -2.98 -0.16 3.18", "O 2.62 2.41 -2.34"], "next_state_found": {"method": "HSE06", "higher_by_eV": {"HSE06": 0.14}, "net_spin_μB": 1, "structure": "One Cl lies between the sites, with 4 Zr at 2.49 to 2.78 Å, 5 O at 2.62 to 2.82 Å and 1 N at 2.95 Å. One N lies between the sites, with 2 O at 1.33 to 1.35 Å and 3 Zr at 2.28 to 2.80 Å. A 3-fold site of O is empty, 1.79 Å from the Cl and 2.16 Å from the N. A 3-fold site of O is empty, 1.21 Å from the Cl and 3.30 Å from the N. The two empty sites are 2.80 Å apart. Those two atoms are 2.95 Å apart. Its largest moments, in μB, are 0.59 on N, 0.16 on O and 0.15 on O."}}, {"method": "HSE06", "charge": 4, "stable_for_fermi_levels_eV": null, "net_spin_μB": 0, "structure": "One Cl lies between the sites, with 4 Zr at 2.52 to 2.76 Å, 7 O at 2.62 to 3.23 Å and 1 N at 2.99 Å. One N lies between the sites, with 2 O at 1.43 to 1.47 Å and 3 Zr at 2.25 to 2.75 Å. A 3-fold site of O is empty, 1.79 Å from the Cl and 2.12 Å from the N. A 3-fold site of O is empty, 1.25 Å from the Cl and 3.38 Å from the N. The two empty sites are 2.80 Å apart. Those two atoms are 2.99 Å apart.", "energy_eV": {"HSE06": -333.792}, "of_which_Kumagai_Oba_correction_eV": 1.572}, {"method": "HSE06", "charge": 3, "stable_for_fermi_levels_eV": [1.34, 1.81], "net_spin_μB": 1, "structure": "One Cl lies 0.98 Å from a 3-fold site of O, with 4 Zr at 2.45 to 2.97 Å, 7 O at 2.62 to 2.98 Å and 1 N at 3.00 Å. One N lies between the sites, with 1 O at 1.36 Å and 2 Zr at 2.15 to 2.26 Å. A 3-fold site of O is empty, 2.11 Å from the Cl and 1.01 Å from the N. Those two atoms are 3.00 Å apart. Its largest moments, in μB, are 0.76 on N and 0.14 on O.", "energy_eV": {"HSE06": -332.55}, "of_which_Kumagai_Oba_correction_eV": 0.896, "nearest_atoms": ["Cl -0.13 -0.79 1.49", "N 0.07 0.40 -1.25", "O 0.22 -0.11 -2.51", "Zr 1.38 -1.28 -0.91", "Zr -1.77 1.53 -0.61", "Zr 1.04 1.36 1.68", "O -0.81 2.04 1.26", "Zr -2.37 -1.69 2.07", "O 2.36 0.00 0.63", "O -2.43 0.00 -1.93", "O -1.07 -3.24 1.44", "O -0.46 -2.23 -1.24", "O -0.51 3.03 -1.25", "O 1.82 0.06 3.31", "O 2.78 -0.01 -2.01", "O -2.83 -0.10 0.68", "O 1.47 -2.69 3.11", "Zr 0.42 -1.19 4.38", "O 1.97 -2.65 0.49"], "next_state_found": {"method": "HSE06", "higher_by_eV": {"HSE06": 0.27}, "net_spin_μB": 1, "structure": "One O lies between the sites, with 1 N at 1.35 Å, 2 Zr at 2.19 to 2.28 Å and 4 O at 2.66 to 2.78 Å. One Cl lies between the sites, with 4 Zr at 2.45 to 3.02 Å and 8 O at 2.62 to 3.02 Å. One N lies 0.63 Å from a 3-fold site of O, with 1 O at 1.35 Å and 3 Zr at 2.25 to 2.43 Å. A 3-fold site of O is empty, 1.07 Å from the O, 2.06 Å from the Cl and 2.37 Å from the N. A 3-fold site of O is empty, 3.84 Å from the O, 1.02 Å from the Cl and 5.01 Å from the N. The two empty sites are 2.80 Å apart. Its largest moments, in μB, are 0.65 on N and 0.17 on O."}}, {"method": "HSE06", "charge": 2, "stable_for_fermi_levels_eV": [1.81, 1.86], "net_spin_μB": 0, "structure": "One Cl lies between the sites, with 4 Zr at 2.48 to 2.92 Å, 7 O at 2.69 to 3.02 Å and 1 N at 2.77 Å. One O lies between the sites, with 1 N at 1.47 Å, 3 Zr at 2.18 to 2.59 Å, 3 O at 2.67 to 2.81 Å and 1 Cl at 2.74 Å. One N lies on a 3-fold site of O, with 1 O at 1.47 Å and 3 Zr at 2.14 to 2.17 Å. A 3-fold site of O is empty, 2.17 Å from the Cl, 1.48 Å from the O and 2.64 Å from the N. A 3-fold site of O is empty, 1.00 Å from the Cl, 2.95 Å from the O and 2.46 Å from the N. The two empty sites are 2.85 Å apart.", "energy_eV": {"HSE06": -330.74}, "of_which_Kumagai_Oba_correction_eV": 0.466, "nearest_atoms": ["Cl 0.66 0.95 -0.80", "O -0.47 -1.23 0.41", "N -0.51 -0.19 1.44", "Zr -1.70 0.45 -0.22", "Zr -1.70 -1.78 2.26", "Zr 1.69 -2.21 -0.62", "Zr 1.31 0.86 1.97", "Zr -0.93 -1.79 -3.07", "Zr 1.76 3.26 -0.88", "O 0.79 -2.68 -2.47", "O -2.29 -0.67 -1.93", "O 2.64 2.07 0.86", "O -3.08 -0.72 0.70", "O 0.47 -3.72 -0.02", "O 1.01 2.64 -2.87", "O 0.00 2.32 2.53", "O -0.10 4.03 -0.98", "O 0.29 -0.20 -3.61", "O 0.00 -2.87 2.64", "O 2.35 -0.71 0.73", "O 2.75 -0.61 -1.94", "O -0.93 -1.03 4.16", "O -2.44 -3.27 0.88", "Zr 2.03 0.91 -3.38", "O 3.25 1.97 -1.76", "O -2.46 2.00 0.94"], "next_state_found": {"method": "HSE06", "higher_by_eV": {"HSE06": 0.16}, "net_spin_μB": 0, "structure": "One Cl lies between the sites, with 4 Zr at 2.46 to 3.05 Å and 8 O at 2.64 to 3.04 Å. One N lies between the sites, with 1 O at 1.48 Å and 3 Zr at 2.15 to 2.37 Å. A 3-fold site of O is empty, 2.05 Å from the Cl and 1.37 Å from the N. A 3-fold site of O is empty, 1.03 Å from the Cl and 4.16 Å from the N. The two empty sites are 2.80 Å apart. Those two atoms are 3.33 Å apart."}}, {"method": "HSE06", "charge": 1, "stable_for_fermi_levels_eV": null, "net_spin_μB": 1, "structure": "One Cl lies 0.63 Å from a 3-fold site of O, with 3 Zr at 2.42 to 2.63 Å, 8 O at 2.65 to 3.08 Å and 1 N at 2.80 Å. One N lies on a 3-fold site of O, with 3 Zr at 2.16 to 2.23 Å and 3 O at 2.67 to 2.77 Å. Those two atoms are 2.80 Å apart. Its largest moments, in μB, are 0.86 on N.", "energy_eV": {"HSE06": -328.551}, "of_which_Kumagai_Oba_correction_eV": 0.145}, {"method": "HSE06", "charge": 0, "stable_for_fermi_levels_eV": [1.86, 4.95], "net_spin_μB": 0, "structure": "One Cl lies 0.64 Å from a 3-fold site of O, with 3 Zr at 2.43 to 2.61 Å and 9 O at 2.64 to 3.08 Å. One N lies on a 4-fold site of O, with 4 Zr at 2.13 to 2.21 Å and 4 O at 2.56 to 2.72 Å. Those two atoms are 3.45 Å apart.", "energy_eV": {"HSE06": -327.018}, "of_which_Kumagai_Oba_correction_eV": 0, "nearest_atoms": ["Cl 1.53 -0.38 -0.71", "N -1.53 0.38 0.71", "Zr -0.74 -1.22 -0.45", "Zr -0.85 1.86 2.09", "Zr -3.09 -0.66 1.74", "Zr -2.62 1.45 -0.89", "Zr 2.69 1.74 -1.03", "O -3.88 -0.04 -0.19", "Zr 2.10 -0.77 1.81", "O 0.63 -2.82 -1.15", "O 3.58 0.47 0.74", "O -1.97 2.99 0.49", "O -1.09 0.30 -1.95", "O 1.89 1.02 -3.00", "O -1.96 0.36 3.39", "O 0.33 -1.80 1.39", "O -2.10 -2.37 0.54", "O 3.19 -2.29 0.53", "O 4.14 0.41 -1.92", "O 0.92 0.78 2.38"], "next_state_found": {"method": "HSE06", "higher_by_eV": {"HSE06": 0.58}, "net_spin_μB": 0, "structure": "One N lies on a 3-fold site of O, with 3 Zr at 2.03 to 2.07 Å and 2 O at 2.60 to 2.63 Å. One Cl lies 0.51 Å from a 3-fold site of O, with 3 Zr at 2.41 to 2.56 Å, 7 O at 2.63 to 3.03 Å and 1 N at 2.70 Å. Those two atoms are 2.70 Å apart."}}, {"method": "HSE06", "charge": -1, "stable_for_fermi_levels_eV": [4.95, 5.21], "net_spin_μB": 1, "structure": "One Cl lies 0.67 Å from a 3-fold site of O, with 3 Zr at 2.42 to 2.63 Å, 8 O at 2.63 to 3.09 Å and 1 N at 2.70 Å. One N lies on a 4-fold site of O, with 4 Zr at 2.13 to 2.24 Å, 3 O at 2.65 to 2.73 Å and 1 Cl at 2.70 Å. Those two atoms are 2.70 Å apart. Its largest moments, in μB, are 0.39 on Zr.", "energy_eV": {"HSE06": -322.067}, "of_which_Kumagai_Oba_correction_eV": -0.016, "nearest_atoms": ["Cl -1.05 -0.43 -0.73", "N 1.05 0.43 0.73", "Zr 1.80 1.86 2.12", "Zr -0.37 -0.77 1.79", "Zr 2.18 -1.10 -0.43", "Zr 0.20 1.65 -0.95", "Zr -3.25 -1.40 -0.43", "O -1.85 -2.90 -1.16", "O 0.72 3.05 0.49", "O -0.62 0.97 -2.98", "O 0.69 0.29 3.41", "O 1.64 0.36 -1.94", "O -2.23 -1.86 1.39", "O 0.66 -2.36 0.55", "O -3.65 0.26 -1.89", "O -1.69 2.48 -1.15"], "next_state_found": {"method": "HSE06", "higher_by_eV": {"HSE06": 0.12}, "net_spin_μB": 1, "structure": "One Cl lies 0.53 Å from a 3-fold site of O, with 3 Zr at 2.42 to 2.58 Å, 7 O at 2.67 to 3.01 Å and 1 N at 3.08 Å. One N lies on a 4-fold site of O, with 4 Zr at 2.10 to 2.22 Å and 3 O at 2.60 to 2.69 Å. Those two atoms are 3.08 Å apart. Its largest moments, in μB, are 0.38 on Zr."}}, {"method": "HSE06", "charge": -2, "stable_for_fermi_levels_eV": null, "net_spin_μB": 0, "structure": "One Cl lies 0.65 Å from a 3-fold site of O, with 3 Zr at 2.43 to 2.63 Å, 8 O at 2.62 to 3.13 Å and 1 N at 2.71 Å. One N lies on a 4-fold site of O, with 4 Zr at 2.13 to 2.23 Å, 3 O at 2.65 to 2.72 Å and 1 Cl at 2.71 Å. Those two atoms are 2.71 Å apart.", "energy_eV": {"HSE06": -316.856}, "of_which_Kumagai_Oba_correction_eV": 0.112}, {"method": "HSE06", "charge": -4, "stable_for_fermi_levels_eV": null, "net_spin_μB": 0, "structure": "One Cl lies 0.74 Å from a 3-fold site of O, with 4 Zr at 2.40 to 3.08 Å, 6 O at 2.65 to 3.02 Å and 1 N at 2.90 Å. One N lies on a 4-fold site of O, with 4 Zr at 2.09 to 2.28 Å and 2 O at 2.68 to 2.69 Å. Those two atoms are 2.90 Å apart.", "energy_eV": {"HSE06": -305.755}, "of_which_Kumagai_Oba_correction_eV": 0.692}], "search": {"charges_tried": [-4, -3, -2, -1, 0, 1, 2, 3, 4, 5, 6, 7, 8], "r2SCAN_relaxations_in_the_small_cell": 940, "r2SCAN_relaxations_in_the_main_cell": 102, "HSE06_relaxations": 48}, "host_crystal": {"lattice": "relaxed in r²SCAN", "primitive_cell_Å": ["5.1540 0.0000 -0.0098", "0.0000 5.2256 0.0000", "-0.8618 0.0000 5.2606"], "atoms_Å": ["Zr 0.9036 0.2201 1.5249", "Zr 3.3885 5.0055 3.7259", "Zr 3.8195 2.8328 1.0956", "Zr 0.4727 2.3927 4.1552", "O -0.1904 3.8812 2.7459", "O 4.4826 1.3444 2.5049", "O 4.0516 1.2684 5.1352", "O 0.2405 3.9572 0.1156", "O 1.6574 0.8734 3.4432", "O 2.6348 4.3522 1.8076", "O 2.2039 3.4861 4.4379", "O 2.0883 1.7394 0.8129"], "static_permittivity_in_r2SCAN_xx_yy_zz": [22.5, 21.0, 16.8], "supercells": {"small": {"atoms": 72, "nearest_image_Å": 9.6}, "main": {"atoms": 144, "nearest_image_Å": 12.5, "matrix": [[-1, -2, -1], [1, -2, 1], [-2, 1, 1]], "k_point": [0.23, -0.23, 0.208]}, "large": {"atoms": 288, "nearest_image_Å": 16}}}, "notes_on_the_results": {"notes_with_values_in_HSE06_unless_they_name_another_method": ["Cl_O–N_O(+6) has a charge correction of 3.1 eV, so its energy is less sure.", "Cl_O–N_O(+6) fits a point charge poorly, so its correction may be off by 0.4 eV, by a rough estimate.", "Cl_O–N_O(+5) fits a point charge poorly, so its correction may be off by 0.3 eV, by a rough estimate.", "Cl_O–N_O(+2) has more of the host's atoms off their sites than at 0, so its further carriers may be held by the rearranged host as much as by the defect.", "Cl_O–N_O(+8) has a state in which atoms of the host have joined or left their sites, which isn't counted, whether the host or a guest holds the further holes. It would lie under the less positive charges for a Fermi level below 0.22 eV.", "Cl_O(+3) has a state in which atoms of the host have joined or left their sites, which isn't counted, whether the host or a guest holds the further holes. It would lie under the less positive charges for a Fermi level below 0.82 eV. The state that is given lies 0.54 eV above it.", "Cl_O(+5) has a state in which atoms of the host have joined or left their sites, which isn't counted, whether the host or a guest holds the further holes. It would lie under the less positive charges for a Fermi level below 0.39 eV.", "In HSE06 the host traps a hole by itself, 0.17 eV from the band's edge, so a further one that a defect holds no more than 0.05 eV deeper isn't counted."]}, "run_times": ["search of many r²SCAN relaxations, four at a time, in the small cell, 16 runs (72 atoms): 758 to 2,443 s each on 16 vCPUs (AMD EPYC).", "r²SCAN relaxation, in the main cell, 111 runs: 39 to 419 s each on 8 vCPUs (AMD EPYC, Intel Xeon).", "HSE06 band edges, in the primitive cell (12 atoms): 15 s on 32 vCPUs (AMD EPYC).", "r²SCAN band edges, in the primitive cell, 2 runs (12 atoms): 4 to 33 s each on 32 vCPUs (AMD EPYC).", "HSE06 relaxation, in the main cell, 49 runs: 6 to 33 s each on one H100.", "r²SCAN relaxation, in the large cell, 9 runs: 4 to 11 s each on one H100.", "PBE0 relaxation, in the main cell, 9 runs: 6 to 13 s each on one H100.", "PBE0 band edges, in the primitive cell (12 atoms): 13 s on 32 vCPUs (AMD EPYC)."]}